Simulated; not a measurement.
{"formula": "C14H16O2", "space_group": "P-1", "property": "orbital make-up of the electronic states", "method": {"name": "r²SCAN+rVV10, with Löwdin's projections of the states", "program": "our DFT code", "known_error": "In our tests on 61 crystals, our DFT code and VASP agreed within 0.05 eV on a centre and 1 point on a share nine times in ten, but another choice of orbitals often changes a share by 10 to 60% of itself, and typically moves a centre by 0.1 eV, or by 0.3 for an early metal's d and 0.7 for a metal's p."}, "notes": ["Our DFT code projects the states on free atoms' orbitals, made orthogonal by Löwdin's method, and our own script averages over energy, so counts and shares are approximate.", "A shell's centre is the mean energy of the middle 80% of its filled states, over all its element's atoms, and its marks are the means around their 10% and 90% points. Its count includes its share of the bonds, so a formally empty shell has one too.", "What a shell has below the lowest energy that is counted, as in the 2s bands of N, O and F, is left out, so its count can be short.", "Energies are from the valence-band top, and states are counted down to −12 eV. A shell may have gaps between its marks, so its centre is a mean and needn't be a level. Weight in a distant band can pull a mark far out, and the centre too.", "The shares of the highest filled and the lowest empty state are means over any states that are degenerate with them. Those within 0.3 eV can differ, since a flatter band nearby can outweigh that state.", "The rest of the states lies in shells that aren't named, such as most elements' outer s, or in no orbital, as between the atoms.", "The remaining notes are on the crystal's structure and ground state.", "In a crystal of molecules, the gap in r²SCAN+rVV10 was typically 35 to 45% narrower than by G₀W₀ in our tests."], "structure": {"cell": {"a": 6.556, "b": 7.513, "c": 11.771, "alpha": 95.19, "beta": 98.52, "gamma": 116.26}, "sites": [["C", "2i", 0.0104, 0.1873, 0.3793], ["C", "2i", 0.023, 0.9841, 0.7159], ["C", "2i", 0.0345, 0.1834, 0.1042], ["C", "2i", 0.0443, 0.5153, 0.6628], ["C", "2i", 0.1189, 0.4804, 0.7836], ["C", "2i", 0.1382, 0.9524, 0.8302], ["C", "2i", 0.1768, 0.7463, 0.6645], ["C", "2i", 0.2093, 0.536, 0.3694], ["C", "2i", 0.2356, 0.3758, 0.3928], ["C", "2i", 0.2296, 0.7073, 0.9839], ["C", "2i", 0.2661, 0.6854, 0.8636], ["C", "2i", 0.2841, 0.8509, 0.7942], ["C", "2i", 0.3731, 0.5552, 0.8282], ["C", "2i", 0.3955, 0.7419, 0.369], ["H", "2i", -0.0079, 0.1334, 0.4628], ["H", "2i", -0.002, 0.3573, 0.8187], ["H", "2i", 0.0856, 0.4298, 0.5973], ["H", "2i", 0.1401, 0.1183, 0.0744], ["H", "2i", 0.1411, 0.0135, 0.2784], ["H", "2i", 0.1391, 0.1304, 0.6968], ["H", "2i", 0.1487, 0.3331, 0.1555], ["H", "2i", 0.2495, 0.0969, 0.8884], ["H", "2i", 0.3096, 0.7845, 0.6121], ["H", "2i", 0.3627, 0.8577, 0.4142], ["H", "2i", 0.4029, 0.3776, 0.4175], ["H", "2i", 0.3997, 0.7677, 0.2791], ["H", "2i", 0.4269, 0.4843, 0.8942], ["H", "2i", 0.4658, 0.9641, 0.8056], ["H", "2i", 0.4864, 0.6061, 0.7669], ["H", "2i", 0.433, 0.2373, 0.5897], ["O", "2i", 0.0906, 0.7921, 1.0008], ["O", "2i", 0.3128, 0.6569, 0.0664]], "relaxed_in": "r²SCAN+rVV10", "starting_structure": "a measured one from the Crystallography Open Database"}, "values": {"filled_shells": {"C 2p": {"electrons_per_atom": 2.8, "centre_eV": -4.44, "lower_mark_eV": -8.7, "upper_mark_eV": -1.3}, "H 1s": {"electrons_per_atom": 0.7, "centre_eV": -5.06, "lower_mark_eV": -9.2, "upper_mark_eV": -1.9}, "O 2p": {"electrons_per_atom": 4.4, "centre_eV": -3.65, "lower_mark_eV": -7.7, "upper_mark_eV": -0.8}}, "shares_within_0.3_eV_of_the_valence_band_top_percent": {"C 2p": 82, "H 1s": 12, "O 2p": 3, "the rest": 2}, "shares_within_0.3_eV_of_the_conduction_band_bottom_percent": {"C 2p": 62, "O 2p": 20, "H 1s": 8, "the rest": 10}, "shares_of_the_highest_filled_state_percent": {"C 2p": 84, "H 1s": 13, "O 2p": 2, "the rest": 2}, "shares_of_the_lowest_empty_state_percent": {"C 2p": 63, "O 2p": 19, "H 1s": 9, "the rest": 10}}, "ground_state": {"method": "r²SCAN+rVV10", "program": "our DFT code", "energy_above_hull_meV_per_atom": 165, "magnetic_order": "none"}, "notes_on_the_results": {"notes": ["The remaining notes are on the crystal's structure and ground state.", "Its volume ends 7% smaller than in the measured structure from which it began. The calculation leaves out thermal and zero-point expansion."]}, "run_times": {"this_property": ["Our DFT code, r²SCAN+rVV10 single point with density of states (64 atoms, 60 k-points, 450-point k-mesh for the density of states): 4.0 min on 16 vCPUs (Intel Xeon)."]}}